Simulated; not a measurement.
{"formula": "LaSnGe", "space_group": "Cmcm", "property": "plasma frequency and Fermi velocity", "method": {"name": "r²SCAN", "program": "The DFT code and BoltzTraP2 26.3.1", "known_error": "In our tests on 28 metals, its plasma frequencies missed the measured ones by 13% in the median and were mostly too high, most of all in the magnets Fe and FeSn, at 1.7 and 2.6 times the measured."}, "notes": ["BoltzTraP2 interpolated the bands from 570 irreducible k-points. The sums over the Fermi surface are at 300 K, without spin–orbit coupling. The plasma frequency is Drude's, unscreened. All electrons are taken to have one mean free path λ, which isn't calculated. Correlations that make electrons heavier are left out."], "caution": "The crystal's structure or ground state is in some doubt; see the notes after the results.", "values": {"plasma_frequency_eV": 4.64, "rms_fermi_velocity_1e5_m_per_s": 6.08, "resistivity_times_mean_free_path_1e-16_ohm_m2": 15.3, "lowest_plasma_frequency_eV": 2.71, "highest_plasma_frequency_eV": 5.51, "resistivity_times_mean_free_path_along_best_axis_1e-16_ohm_m2": 11.3, "resistivity_times_mean_free_path_along_worst_axis_1e-16_ohm_m2": 35.7}, "structure": {"cell": {"a": 4.27, "b": 18.887, "c": 4.037}, "sites": [["La", "4c", 0, 0.0967, 0.25], ["Sn", "4c", 0, 0.2784, 0.25], ["Ge", "4c", 0, 0.4583, 0.25]], "relaxed_in": "r²SCAN", "starting_structure": "a calculated one from the Alexandria database"}, "ground_state": {"method": "r²SCAN", "program": "dft", "energy_above_hull_meV_per_atom": 96, "magnetic_order": "none"}, "notes_on_the_results": {"notes": ["The plasma frequency is 5.51 eV along c, 5.19 along a and 2.71 along b, with a root mean square of 4.64. On their own k-mesh, these sums have 0.61 states per eV and atom at the Fermi level.", "The resistivity times λ is 11.3 × 10⁻¹⁶ Ω m² along c, 12.6 along a and 35.7 along b, with a harmonic mean of 15.3.", "The remaining notes are on the crystal's structure and ground state.", "Another structure of this formula, one built by analogy with a form of GdSnGe, in space group Cmcm too but with its atoms arranged differently, lies 74 meV per atom below the crystal."]}, "run_times": {"this_property": ["r²SCAN single point with band energies (6 atoms, 270 k-points, bands at 96 k-points): 14 s on 4 vCPUs (AMD EPYC).", "r²SCAN single point with band energies, 4 runs (6 atoms, 270 k-points): from 6 s (bands at 216 k-points) to 14 s (bands at 320 k-points) on 16 vCPUs (AMD EPYC), summing to 38 s.", "BoltzTraP2, band interpolation and Boltzmann transport, 3 runs (6 atoms, 4 bands): from 6 s (96 irreducible k-points) to 8 s (570 irreducible k-points) on 4 vCPUs (AMD EPYC), summing to 21 s.", "Together these used 12 vCPU-minutes."]}}